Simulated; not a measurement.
{"formula": "RbHg(HF2)F4", "space_group": "P-1", "property": "refractive index and optical absorption", "method": {"name": "r²SCAN by independent particles, moved to HSE06's gap, without excitons, local fields, phonons or spin–orbit coupling", "program": "dft", "known_error": "In our tests on 54 crystals with direct gaps over 1.2 eV, it missed the refractive index measured below the gap by 3% on average, while Abbe numbers were about a quarter too high, and absorption near the edge was often only half the measured."}, "notes": ["If p, d or f levels of Hg form a band edge, spin–orbit coupling mixes them, which can brighten a weak or forbidden transition, though not one that parity forbids, and can shrink the spread between polarisations.", "The onsets share the error of HSE06's gap. In our tests on 150 semiconductors to which it gave 1 to 4 eV, HSE06 missed the measured gap by 0.3 eV on average, and was up to about 1 eV too narrow in ionic ones.", "Coordinates of k are in the reciprocal axes of the conventional cell.", "The remaining notes are on the crystal's structure and ground state.", "The gap of a halide in r²SCAN is typically 25 to 35% too narrow, by our tests."], "caution": "Some of these results are doubtful; see the notes after them.", "values": {"refractive_index_at_long_wavelengths": 1.69, "electronic_permittivity": 2.85, "refractive_index_at_589_nm": 1.77, "refractive_index_at_589_nm_by_polarisation": {"at 37° from c": 1.42, "at 34° from b": 1.87, "at 35° from a": 1.95}, "birefringence_at_long_wavelengths": 0.414, "birefringence_at_589_nm": 0.526, "abbe_number": null, "onset_of_direct_absorption_at_1_per_μm_eV": 2.9, "onset_above_band_gap_eV": 0.19, "onset_of_direct_absorption_at_10_per_μm_eV": 3.09, "direct_absorption_at_589_nm_per_μm": 0, "efficiency_of_an_ideal_solar_cell_0.5_μm_thick_by_direct_absorption_percent": 6.1}, "structure": {"cell": {"a": 4.769, "b": 4.726, "c": 6.023, "alpha": 89.83, "beta": 97.23, "gamma": 99.82}, "sites": [["Rb", "1a", 0, 0, 0], ["Hg", "1h", 0.5, 0.5, 0.5], ["H", "1e", 0.5, 0.5, 0], ["F", "2i", 0.1544, 0.5499, 0.3121], ["F", "2i", 0.3026, 0.1364, 0.589], ["F", "2i", 0.4234, 0.6669, 0.8817]], "relaxed_in": "r²SCAN", "starting_structure": "a calculated one from the Alexandria database"}, "ground_state": {"method": "r²SCAN", "program": "dft", "energy_above_hull_meV_per_atom": 0, "magnetic_order": "none"}, "notes_on_the_results": {"notes": ["Every transition is moved up by 1.35 eV, which makes the least direct gap 2.72 eV, as in HSE06. That is also its band gap, to within 0.02 eV.", "The transition across r²SCAN's least direct gap, at the zone-boundary point k = (0.5, −0.5, 0), is forbidden or nearly so: its Kane energy 2|p|²/m is under 0.01 eV. No transition at that point up to 3.0 eV higher has a mean Kane energy of 1 eV.", "Some polarisation reaches 1 per μm at 2.80 eV, and at 3.54 eV all of them do, a spread of 0.74 eV. The first polarisation lies at 46° from a and the last at 32° from c, 78° apart. In between, the strongest absorption falls back to 1.2 per μm, at 3.42 eV.", "Up to 10 eV, the mean ε₂, smoothed by 0.1 eV, has 5 peaks, of which the lowest in energy and the most prominent are 2.2 at 3.2 eV, 0.73 at 3.7 eV, 1.9 at 4.8 eV and 14 at 6.0 eV.", "The mean index rises by 0.0912 from 656 to 486 nm, for an Abbe number of 8.4, which doesn't count, since the crystal absorbs at or near those wavelengths.", "Sunlight (AM1.5G) offers 4.0 mA/cm² above the band gap of 2.70 eV, of which a film 500 nm thick on a mirror, with no reflection at its front, absorbs 2.8. With only the radiative loss of a perfect absorber with that gap, a film's efficiency would be 6.1%.", "Spin–orbit coupling, which is left out, widens the least direct gap by 0.06 eV, and may move the onsets by as much.", "The remaining notes are on the crystal's structure and ground state.", "The crystal's relaxation moved far from the starting structure."]}, "run_times": {"this_property": ["HSE06 single point with band energies (9 atoms, 120 k-points, bands at 7 k-points): 25 s on 16 vCPUs (Intel Xeon).", "r²SCAN single point with independent-particle optics (9 atoms, 140 k-points, 65 bands, k·p interpolation between the k-points): 40 s on 4 vCPUs (Intel Xeon).", "r²SCAN single point with independent-particle optics (9 atoms, 140 k-points, 1 k-point for the optics, 13 empty bands): 20 s on 4 vCPUs (Intel Xeon).", "Together these used 11 vCPU-minutes."]}}